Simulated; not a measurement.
{"formula": "RbMgInBr4", "space_group": "P2_1/m", "property": "relaxed structure and formation energy", "method": {"name": "r²SCAN+rVV10", "program": "dft"}, "notes": ["The hull is built from a list of measured and predicted phases of these elements, in the same method. Most of those were relaxed by a learned potential and then loosely by DFT, which in a few left the potential's cell as it was.", "A label such as Br1 counts that element's sites, in the structure's order.", "The formation energy is relative to bcc Rb, hcp Mg, fcc In and solid Br₂.", "Our list of phases has no other structure of this formula, so none was compared.", "The gap of a halide in r²SCAN+rVV10 is typically 25 to 35% too narrow, by our tests."], "values": {"formation_energy_eV_per_atom": -1.481, "energy_above_hull_meV_per_atom": 51, "cohesive_energy_eV_per_atom": 3.08, "band_gap_eV": 3.18, "gap_is_direct": true, "least_direct_gap_eV": 3.18, "density_g_per_cm3": 3.79, "volume_Å3_per_atom": 34.05, "magnetic_order": "none", "dimensions_of_bonding": 3, "is_polar": false, "nearest_neighbours_Å": {"Mg–Br": 2.46, "In–Br": 3.2, "Rb–Br": 3.36}, "neighbours": {"Rb": "8 Br at 3.36 to 3.86 Å [2 more Br at 4.59 Å]", "Mg": "4 Br (1 at 2.46, 2 at 2.47 and 1 at 2.49 Å) [MgBr₄ tetrahedron, angles 105 to 112°]", "In": "7 Br at 3.20 to 3.79 Å [2 more Br at 4.04 Å]", "Br1": "1 Mg at 2.46 Å, 3 Rb (1 at 3.38 and 2 at 3.86 Å) and 1 In at 3.41 Å", "Br2": "1 Mg at 2.49 Å, 2 In at 3.20 and 3.78 Å and 1 Rb at 3.36 Å", "Br3": "1 Mg at 2.47 Å, 2 In at 3.20 and 3.79 Å and 2 Rb at 3.54 and 3.58 Å"}, "shortest_distances_of_other_pairs_Å": {"Mg–In": 3.84}, "lowest_mixture_of_other_formulas": [{"formula": "RbMgBr3", "space_group": "P6_3/mmc", "share_of_atoms": 0.714, "formation_energy_eV_per_atom": -1.848, "structure_is_by_analogy": true}, {"formula": "InBr", "space_group": "Cmcm", "share_of_atoms": 0.286, "formation_energy_eV_per_atom": -0.741, "structure_is_from": "the Materials Project"}], "energy_above_that_mixture_meV_per_atom": 51}, "structure": {"cell": {"a": 6.88, "b": 7.484, "c": 9.976, "beta": 111.87}, "sites": [["Rb", "2e", 0.1848, 0.25, 0.4164], ["Mg", "2e", 0.7102, 0.25, 0.7921], ["In", "2e", 0.3307, 0.25, 0.9938], ["Br", "2e", 0.946, 0.25, 0.6579], ["Br", "2e", 0.9083, 0.25, 0.0584], ["Br", "4f", 0.5241, 0.0127, 0.2796]], "relaxed_in": "r²SCAN+rVV10", "before_relaxation": {"source": "a calculated one from the Alexandria database", "space_group": "P2_1/m", "cell": {"a": 7.698, "b": 7.798, "c": 9.581, "beta": 108.81}, "sites": [["Rb", "2e", 0.2303, 0.25, 0.4388], ["Mg", "2e", 0.7346, 0.25, 0.8081], ["In", "2e", 0.2853, 0.25, 0.9615], ["Br", "2e", 0.93, 0.25, 0.6433], ["Br", "2e", 0.9321, 0.25, 0.0733], ["Br", "4f", 0.4812, 0.0014, 0.2523]]}}, "notes_on_the_results": {"notes": ["DFT reaches this structure both by itself and after a learned potential has taken the relaxation's first steps. No distortion of lower symmetry was looked for, except any that an order of spins or orbitals brings, so the crystal may be unstable against one.", "Through its 4 Br, Mg shares a face with 1 In, an edge with 1 In, and corners with 2 In. Through its 7 Br, In shares a face with 1 Mg, edges with 1 Mg and 2 In, and corners with 2 Mg and 2 In. That count leaves out Rb.", "No moments survive from a start with parallel spins.", "The band gap is direct, at a point near k = (0.5, 0.29, 0). Here k is in the reciprocal axes of the conventional cell."], "on_the_method": {"known_error": "On compounds with a large volume per atom in our tests, it missed measured formation enthalpies by 0.06 eV per atom and volumes by 1.7% on average. Its competing phases and elements may have used any of our builds. Put on one zero, their energies agreed within 0.13 meV per atom in nine of ten, but about one magnetic run in fifty ended in another state."}}, "run_times": {"relaxation_and_ground_state": ["The learned potential PET-MAD, first guess at the structure, which DFT may not use (14 atoms): 16 s on 4 vCPUs (AMD EPYC).", "r²SCAN+rVV10 single point, 2 runs (14 atoms, spin-polarised): 8 s (3×3×3 k-mesh) and 12 s (24 k-points) on 16 vCPUs (Intel Xeon).", "r²SCAN+rVV10 relaxation, 4 runs (14 atoms): from 11 s (90 k-points, 2 steps) to 23 s (18 k-points, 7 steps) on 16 vCPUs (Intel Xeon), summing to 69 s.", "r²SCAN+rVV10 single point with band energies, 2 runs (14 atoms, 24 k-points): 5 s (bands at 32 k-points) and 14 s (bands at 74 k-points) on 16 vCPUs.", "r²SCAN+rVV10 single point with band energies (14 atoms, 24 k-points, bands at 9 k-points): 20 s on 4 vCPUs (Intel Xeon).", "Together these used 31 vCPU-minutes."]}}